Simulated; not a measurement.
{"formula": "Co2VS3", "space_group": "P2_1/m", "property": "magnetic ordering temperature, exchange couplings and magnons", "method": {"name": "r²SCAN linear response, with a classical Monte Carlo", "program": "The DFT code and UppASD 6.0.2"}, "notes": ["The spins are turned slightly, with all the electrons free to relax, and the energy is mapped on E = −Σ J e·e over pairs of unit vectors, so a positive J favours parallel spins.", "The Curie–Weiss temperature is much rougher than an ordering temperature, and can have the wrong sign where couplings compete.", "A coupling's neighbours are the number of such pairs that an atom of its first site has, on average.", "An element's sites are numbered as they come in the structure.", "The remaining notes are on the crystal's structure and ground state.", "r²SCAN's large moments can open a gap in a chalcogenide or pnictide of Fe, Co or Ni that is really a metal, as FeSe is, though a real gap may also be over twice as wide.", "r²SCAN+rVV10 can choose the wrong magnetic order, or give one to a crystal that really has none.", "r²SCAN puts the magnetic metals Cr, Fe and Co too low in energy beside many of their compounds, so this crystal's energy above the hull may be too high."], "caution": "Some of these results are doubtful; see the notes after them.", "values": {"neel_temperature_K": 253, "mean_field_temperature_K": 1340, "curie_weiss_temperature_K": -410, "model_keeps_the_order": true, "magnon_bandwidth_meV": 706, "fastest_magnon_speed_km_per_s": 15, "slowest_magnon_speed_km_per_s": 6.5, "mean_spins_with_what_they_induce_μB": {"Co1": 1.97, "Co2": 1.94, "V": 1.38}, "chief_couplings": [{"pair": "Co1–Co1", "distance_Å": 2.39, "neighbours": 2, "spins": "parallel", "J_meV": 139.6}, {"pair": "Co1–Co1", "distance_Å": 3.43, "neighbours": 2, "spins": "parallel", "J_meV": -2.0}, {"pair": "Co1–V", "distance_Å": 2.6, "neighbours": 1, "spins": "opposed", "J_meV": -92.9}, {"pair": "Co1–V", "distance_Å": 2.65, "neighbours": 2, "spins": "opposed", "J_meV": -50.8}, {"pair": "Co2–Co2", "distance_Å": 2.68, "neighbours": 2, "spins": "opposed", "J_meV": -56.1}, {"pair": "Co2–V", "distance_Å": 2.69, "neighbours": 2, "spins": "opposed", "J_meV": -50.2}, {"pair": "Co2–V", "distance_Å": 4.02, "neighbours": 1, "spins": "parallel", "J_meV": -44.1}, {"pair": "Co2–V", "distance_Å": 6.39, "neighbours": 1, "spins": "opposed", "J_meV": 3.0}, {"pair": "Co2–V", "distance_Å": 6.39, "neighbours": 2, "spins": "parallel", "J_meV": 0.0}, {"pair": "Co1–Co2", "distance_Å": 3.91, "neighbours": 1, "spins": "parallel", "J_meV": 28.7}]}, "structure": {"cell": {"a": 6.545, "b": 3.435, "c": 9.134, "beta": 98.65}, "sites": [["Co", "2e", 0.0592, 0.25, 0.426], ["Co", "2e", 0.6285, 0.25, 0.0797], ["V", "2e", 0.2189, 0.25, 0.705], ["S", "2e", 0.5462, 0.25, 0.8327], ["S", "2e", 0.7261, 0.25, 0.4829], ["S", "2e", 0.9571, 0.25, 0.1797]], "relaxed_in": "r²SCAN+rVV10", "starting_structure": "a guess, made by putting other elements into a known structure and scaling its cell"}, "ground_state": {"method": "r²SCAN+rVV10", "program": "dft", "energy_above_hull_meV_per_atom": 139, "magnetic_order": "antiferromagnetic"}, "notes_on_the_results": {"notes": ["In this calculation it is an insulator, with a gap of 0.28 eV. That is judged on a k-mesh, between whose points so narrow a gap may close. The moments on S2 (0.14 μB) and S3 (0.12 μB) count as induced, and not as spins. Induced moments are by Hirshfeld's partitioning.", "All of one atom's couplings add up to: Co1 +438, Co2 +141, V +212 meV. In such a sum each counts as positive where it favours this order. The model fades them out between 7 and 14 Å, and each sum is of the faded ones, though the chief couplings are given whole. In the model, parallel spins lie 208 meV per spin above this order, with the structure held.", "In the model this order is stable against every small turn, so no spiral, canting or other order lies lower.", "Couplings that oppose this order cancel 31% of those that favour it. The Monte Carlo's figure is sensitive to errors in that share.", "The magnons are from linear spin-wave theory without anisotropy. The highest magnons lie above this calculation's gap of about 0.28 eV, though the theory assumes that they lie far below the electrons' own excitations. So their bandwidth may be far too high.", "The response is on a k-mesh of 72 points, with a smearing of 0.05 eV.", "With the same couplings, quantum spins that all had one S would have mean-field and Curie–Weiss temperatures (S + 1)/S times as large as these classical ones. But the model's moments differ in size, and if the real spins do too, no such factor holds.", "The remaining notes are on the crystal's structure and ground state.", "Against the structure on which the magnetic orders were first compared, the lowest one's relaxation strains the crystal by up to 1.5% and shifts atoms by up to 0.08 Å."]}, "run_times": {"this_property": ["r²SCAN single point (24 atoms, 36 k-points, spin-polarised, light settings): 5 s on 16 vCPUs (AMD EPYC).", "r²SCAN single point with exchange couplings (24 atoms, 72 k-points, spin-polarised): 14 min on 16 vCPUs (Intel Xeon).", "UppASD, classical Heisenberg Monte Carlo temperature scan with the model's ground state and spin waves (12 spins and 2,084 couplings per cell, supercells of some thousands of spins): 5.0 min on 2 vCPUs (AMD EPYC).", "Together these used 3.9 vCPU-hours."]}}